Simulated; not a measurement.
{"formula": "SrTe3O8", "space_group": "P4_2/m", "property": "point defect", "of": {"defect": "C on O's site", "site": ["O", "8k", 0.1852, 0.5901, 0.1947]}, "method": {"name": "HSE06 supercell at one k-point, with the atoms held where r²SCAN left them after a search in PBEsol, and corrected for its size", "program": "VASP 6.6.1, with our DFT code for the band gap and the permittivities, and pydefect 0.10.1 for the correction"}, "notes": ["Only the nearest neighbours are listed, so longer bonds may be left out.", "The remaining notes are on the crystal's structure and ground state.", "The gap in r²SCAN is typically 20 to 30% too narrow, by our tests."], "caution": "Some of these results are doubtful; see the notes after them.", "structure": {"cell": {"a": 6.87, "c": 6.776}, "sites": [["Sr", "2e", 0, 0, 0.25], ["Te", "2c", 0, 0.5, 0], ["Te", "4j", 0.436, 0.2169, 0], ["O", "4j", 0.119, 0.2453, 0], ["O", "4j", 0.3231, 0.9541, 0], ["O", "8k", 0.1852, 0.5901, 0.1947]], "relaxed_in": "r²SCAN", "starting_structure": "a measured one from the Crystallography Open Database"}, "values": {"host_band_gap_eV": 3.72, "stable_charges": null, "transition_levels": [{"charges": "+4/+2", "above_valence_band_eV": 0.9, "below_conduction_band_eV": 2.83}, {"charges": "+2/0", "above_valence_band_eV": 2.28, "below_conduction_band_eV": 1.45}, {"charges": "0/-2", "above_valence_band_eV": null, "below_conduction_band_eV": null}]}, "ground_state": {"method": "r²SCAN", "program": "our DFT code", "energy_above_hull_meV_per_atom": 0, "magnetic_order": "none"}, "notes_on_the_results": {"notes": ["Charges from +4 to −2 were calculated, in a supercell of 48 atoms whose images lie 9.6 Å apart. There, at one mean-value k-point, away from Γ, VASP relaxed 28 defect structures with PBEsol, and then, with r²SCAN, the best at each charge that the defect held. A relaxation stops, often at its first step in the second functional, once it is predicted to gain under 4 meV more in the first or 8 meV in the second, and that gain is counted. One that runs out of steps may have up to 50 meV left. The size correction (after Kumagai and Oba) uses a static permittivity of 19 to 30 by axis. Of three sites it is on the one that is lowest at a charge of −2, by 1.12 and 1.30 eV in PBEsol. Its other charges were started only there, and on another site its levels may differ.", "VASP then ran HSE06 on seven of the defect's structures and on the perfect cell, with the atoms held. Those are the states that were stable in r²SCAN or might become so, and the hybrid hasn't tested any other charge. The valence-band top is the perfect cell's highest level, moved by r²SCAN's step from its k-point to the true top, and the gap of 3.7 eV is HSE06's by our DFT code. These values leave out spin–orbit coupling, which narrows the ground state's gap by 0.03 eV.", "The study in r²SCAN has these doubts. At a charge of −2, but for the move of the conduction-band bottom to HSE06's, electrons are bound hardly more deeply than in the perfect crystal, if at all, and may lie on the host. So that charge isn't counted. Whether a charge more negative than 0 is stable isn't known, since that turns on an energy that this method can't give. The hybrid ran only on its structures, so a level beside a charge of −2 isn't settled here either.", "As the Fermi level rises through the gap, the defect's charge seems to go from +4 to +2, then 0, then −2. (+4/+2) lies 0.90 eV above the valence-band top and 2.83 eV below the conduction-band bottom. It takes more than one electron at once, but there the charge +3 lies 0.05 eV higher, so near that a negative U isn't shown. (+2/0) lies 2.28 eV above the valence-band top and 1.45 eV below the conduction-band bottom. It takes more than one electron at once, but there the charge +1 lies 0.00 eV higher, so near that a negative U isn't shown. (0/−2) isn't settled, and came out 2.77 eV above the valence-band top and 0.95 eV below the conduction-band bottom. It takes more than one electron at once (negative U), and there the charge −1 lies 0.25 eV higher.", "Counting from the valence-band top, the study from r²SCAN's energies, in the same gap, has (+4/+3) at 0.74 eV; (+3/+2) at 1.02 eV; (+2/+1) at 2.20 eV; (+1/0) at 2.21 eV; (0/−2) at 2.77 eV. Not all of that study's levels are settled.", "At a charge of −2, it has 1 O at 1.23 Å and 1 Te at 2.19 Å, where O had 2 Te at 1.93 to 2.09 Å (of which 1 Te is now 2.21 Å away), and one O atom has moved 2.6 Å off its site. At a charge of 0, it has 1 O at 1.23 Å and 1 Te at 2.18 Å, where O had 2 Te at 1.93 to 2.09 Å (of which 1 Te is now 2.21 Å away), and lies 0.3 Å off the site, and one O atom has moved 2.6 Å off its site. At a charge of +2, it has 1 O at 1.19 Å, where O had 2 Te at 1.93 to 2.09 Å (of which 2 Te are now 2.53 to 3.76 Å away), and lies 1.7 Å off the site. At a charge of +4, it has 1 O at 1.18 Å, where O had 2 Te at 1.93 to 2.09 Å (of which 2 Te are now 2.83 to 3.59 Å away), and lies 1.6 Å off the site.", "At a charge of +2, HSE06 leaves a force of 2.2 eV/Å, net of any in the perfect cell, on an atom, so that state might gain up to some tenths of an eV by relaxing.", "HSE06 often makes so wide a gap too narrow, by a few tenths of an eV or, in the widest, by over 2 eV, so levels may lie further from one edge or both than is given, and one just inside the true gap may be missed."], "on_the_method": {"known_error": "Only two deep acceptors' levels were checked, which were 0.06 and 0.13 eV deeper than measured."}}, "run_times": {"this_property": ["Our DFT code, r²SCAN single point (24 atoms, 36 k-points): 11 s on 4 vCPUs (Intel Xeon).", "Our DFT code, HSE06 single point with band energies (24 atoms, 36 k-points, bands at 1 k-point): 76 s on 16 vCPUs (AMD EPYC).", "Our DFT code, r²SCAN single point with band energies (24 atoms, 54 k-points, bands at 4 k-points): 13 s on 4 vCPUs (AMD EPYC).", "Our DFT code, r²SCAN DFPT Γ-point phonons, permittivity and Born charges with their ground state (24 atoms, 36 k-points, further k-points of its own for the field's response): 92 s on 16 vCPUs (AMD EPYC).", "pydefect, finite-size charge corrections, 34 runs: 2 to 3 s each on 4 vCPUs, summing to 77 s.", "Its runs, timed or not, include those on the perfect crystal, and the semilocal search for the defect's structures."]}}